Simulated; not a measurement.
{"step": "AlH3F* → AlH3* + F*", "face": "γ-TiAl(110)", "about": "Part of a network of reactions for the thermal atomic layer deposition of TiAl on itself. The slab was cut from the crystal at rev-vdW-DF2's lattice (a = 2.808, c = 4.064 Å), and is 8.4 Å thick, with its lowest 57% of atoms held and Al outermost. Its indices are those of the usual four-atom cell, whose a is √2 times that one. In rev-vdW-DF2 it had the lowest surface energy, by only 1 to 3%, of 8 endings of 5 low-index faces that aren't polar, each in its smallest cell, at chemical potentials midway between those of the film's equilibria with its two neighbouring solids. In rev-vdW-DF2's tests of this slab with Cl, CO and an adatom, a finer k-mesh than the energies' moved an energy of adsorption by up to 0.02 eV (1.3%), a wider cell (where the site was the same) by 0.02 eV (1.4%), and more held layers by 0.09 eV (6.0%), where the percentages are of those energies' mean size. The film is taken to be this form of the crystal, though it may grow in another, or be amorphous. The clean slab has no moment in rev-vdW-DF2, but r²SCAN+rVV10 has a magnetic state that is 5 meV an atom lower, which isn't used.", "method": "Plane-wave PAW DFT in our DFT code. rev-vdW-DF2 made the structures and vibrations, from starts that learned potentials proposed, and r²SCAN+rVV10, optB88-vdW and RPBE are single points on those structures. optB88-vdW is close kin to rev-vdW-DF2, so their agreement shows little, and RPBE has no dispersion, so it binds large fragments too weakly. A star marks what is adsorbed. Each fragment is alone in its cell on a clean face, where a film that grows is crowded and rough. Energies are electronic, with no zero-point energy unless they say so. The slab is Al48Ti36, with its lowest 48 atoms held, in a cell of 1.37 nm² by 25 Å, with a dipole correction. Its k-mesh is 2×2 shifted for structures and 3×3 for energies, which are extrapolated from a Gaussian smearing of 0.2 eV. Each energy had a search for lower electronic states. rev-vdW-DF2's also tested for a magnet, and the other methods have spin only where it found one. Wavenumbers are with the slab held still, so by the reduced mass the stretch of a bond to one of its atoms is too low, by up to about half where that atom is much the lighter. Reactants and products are each at their lowest found, and apart, from runs that aren't among those timed here. Atoms count as bonded within 1.22 times the sum of their covalent radii plus 0.1 Å, and hollows of different stacking aren't told apart.", "search": "The learned potential PET-MAD began 18 scans and 40 guesses with the bonds half made, and refined the lowest, which it also tried at 24 other places. Another learned potential climbed from 32 copies of the lowest tops. A second search began from a low pose of AlH3F* that DFT had relaxed, and DFT also tried pulling that apart. DFT tried 4 of the lowest paths, and a lower one may exist. Moves between sites and conformers are taken to be faster than the step. One calculator jumped between all these structures, which is the likely cause of any warning on its trajectory's energy.", "known_errors": ["Against 15 barriers of small molecules on Ru, Rh, Ir and NiAl, derived from measurements (three are those of functionals that match molecular beams, one of them RPBE), the mean absolute error was 0.41 eV (46% of the mean size) in rev-vdW-DF2, 0.50 (55%) in r²SCAN+rVV10, 0.35 (39%) in optB88-vdW and 0.16 (18%) in RPBE. On average rev-vdW-DF2 put the 7 from the gas 0.56 eV (77%) too low, the 5 splittings on the surface 0.29 eV (31%) too low and the 3 recombinations 0.28 eV (22%) too high. In rev-vdW-DF2, 29 differences between them of over 0.2 eV (0.87 on average) were 58% off, and 86% had the right sign. So rev-vdW-DF2 missed our pass mark (0.2 eV and 25%, with differences under 50% off and 85% right in sign). RPBE met it. Trends between faces are barely tested. No measured case had a halogen, a precursor or a large ligand, or was on Mo or a silicide.", "In all 26 whole reactions that were checked against tabulated enthalpies (of metal halides, carbonyls and RuO₄), all four methods put the way from the gaseous precursor to the film too far uphill, by a mean 1.6 to 1.9 eV a molecule (47% to 57% of the mean size). Their spread doesn't show this error, and how it's shared among the steps is unknown.", "A random 162 steps were searched again on PET-MAD alone, about three times as hard and from another seed. In rev-vdW-DF2 its top was over 0.1 eV lower (about 14% of a typical barrier) in 24, and that much higher in 11. Only 10 of the lower ones were converged saddles that lead to the products, and those were at most 0.5 eV lower.", "As a test of the program alone, VASP made r²SCAN+rVV10 single points on the same structures for 1099 steps of smaller fragments without spin. Its barriers differed from our DFT code's by a mean 0.004 eV (0.6% of their mean size), and by at most 0.03."], "outcome": "The top is a saddle that was converged on DFT's forces, with a negative curvature along its mode. DFT relaxations from its two sides gave the structures before and after it. Those could stop at 0.05 eV/Å, so either may be a shelf and no true minimum.", "top_above_the_reactants_eV": {"rev-vdW-DF2": 1.03, "r²SCAN+rVV10": 1.13, "optB88-vdW": 1.0, "RPBE": 0.86, "range": "0.27 eV, 27% of their mean size (0.13 eV without RPBE)"}, "reaction_energy_eV": {"rev-vdW-DF2": 0.73, "r²SCAN+rVV10": 0.82, "optB88-vdW": 0.76, "RPBE": 0.74, "range": "0.09 eV, 12% of their mean size (0.09 eV without RPBE)", "signs": "agree"}, "rates": {"about": "By transition-state theory, at kT/h over the highest in free energy of the top and the two sides, with no tunnelling, diffusion or count of equivalent paths. Where two fragments meet, a constant is per site, and is to be multiplied by both coverages. The adsorbate's atoms vibrate harmonically on a rigid slab, with imaginary modes and those under 50 cm⁻¹ raised to that, which understates the entropy of what is loosely bound.", "°C": [200, 300, 400], "forward": {"rev-vdW-DF2_zero_point_change_to_the_top_eV": -0.02, "rev-vdW-DF2_prefactor_over_the_top_at_300_°C_per_s": "6.1e+12", "log10_rate_constant_per_s": {"rev-vdW-DF2": [2.0, 3.9, 5.2], "r²SCAN+rVV10": [0.9, 3.0, 4.5], "optB88-vdW": [2.3, 4.1, 5.4], "RPBE": [3.8, 5.4, 6.5], "range": [2.9, 2.4, 2.0], "range_without_RPBE": [1.4, 1.1, 0.9]}}, "backward": {"rev-vdW-DF2_zero_point_change_to_the_top_eV": 0.03, "rev-vdW-DF2_prefactor_over_the_top_at_300_°C_per_s": "3.8e+12", "log10_rate_constant_per_s": {"rev-vdW-DF2": [9.0, 9.7, 10.1], "r²SCAN+rVV10": [9.0, 9.6, 10.1], "optB88-vdW": [9.7, 10.2, 10.5], "RPBE": [11.0, 11.3, 11.5], "range": [2.0, 1.7, 1.4], "range_without_RPBE": [0.7, 0.6, 0.4]}}}, "in_rev-vdW-DF2": {"apart": {"AlH3F*": "Al to 4 Al and 1 Ti; F to 1 Al; H to 1 Al; H to 2 Ti", "AlH3*": "Al to 2 Al and 2 Ti; H to 1 Al; H to 1 Al and 1 Ti", "F*": "F to 2 Al"}, "along_the_path": {"before": {"eV_against_the_top_on_the_structures_mesh": -0.24, "parting_Al1–F2_Å": 1.95, "bonded": "Al to 4 Al and 1 Ti; F to 1 Al; H to 1 Al (×2)"}, "top": {"eV_against_the_top_on_the_structures_mesh": 0.0, "parting_Al1–F2_Å": 3.32, "bonded": "Al to 4 Al and 1 Ti; F to 1 Al; H to 1 Al (×2)"}, "after": {"eV_against_the_top_on_the_structures_mesh": -0.2, "parting_Al1–F2_Å": 3.73, "bonded": "Al to 3 Al and 1 Ti; F to 2 Al; H to 1 Al (×2)"}}, "at_the_top": {"bonds_to_the_slab_Å": {"Al1–Al(s)": [2.63, 2.64, 3.15, 3.16], "Al1–Ti(s)": [2.81], "F2–Al(s)": [1.73], "H4–Al(s)": [1.75], "H5–Al(s)": [1.73]}, "own_bonds_Å": {"Al1–H3": 1.59, "Al1–H4": 1.79, "Al1–H5": 1.78}, "bader_charge_e": -1.95, "bader_charges_e": {"Al1": 1.37, "F2": -0.92, "H3": -0.67, "H4": -0.86, "H5": -0.87}, "work_function_eV": {"clean": 4.29, "with_it": 4.78}, "d_band_centre_of_the_bonded_atoms_when_clean_eV": 1.13, "largest_move_of_a_slab_atom_Å": 0.17, "wavenumbers_cm-1": "83i 90 154 175 248 400 442 502 532 652 1119 1152 1273 1355 1852", "structure_Å": "Al1 0.00 0.00 1.51; F2 -2.40 -2.28 1.68; H3 -0.87 0.13 2.83; H4 1.25 -1.25 1.82; H5 1.30 1.19 1.78; Ti(s) -0.40 -0.05 -1.28; Al(s) 1.68 -1.51 0.14; Al(s) -2.45 -1.44 0.17; Al(s) 1.74 1.40 0.12; Al(s) -2.42 1.37 0.00"}}, "doubts": ["Some of these results are doubtful; see the notes after them."], "notes_on_the_results": {"doubts": ["AlH3F* is 0.24 eV higher in rev-vdW-DF2 in the lowest pose found with no bond past the usual limit."]}, "run_times": ["a search for a fragment's poses with the learned potential PET-MAD (89 atoms): 246 s on 16 vCPUs (AMD EPYC).", "a search for a step's saddles with the learned potential PET-MAD, 2 runs (89 atoms): 848 to 1,105 s each on 16 vCPUs (AMD EPYC, Intel Xeon).", "rev-vdW-DF2 search for a saddle and its ends in our DFT code, with the learned potential PET-MAD choosing the steps, 4 runs (89 atoms): 698 to 2,871 s each on 16 vCPUs (AMD EPYC, Intel Xeon).", "rev-vdW-DF2 relaxation of a slab in our DFT code (84 atoms): 24 s on 16 vCPUs (AMD EPYC).", "rev-vdW-DF2 single point on a slab in our DFT code, with a search for lower electronic states, 3 runs (84 to 89 atoms): 22 to 260 s each on 16 vCPUs (AMD EPYC).", "r²SCAN+rVV10 single point on a slab in our DFT code, with a search for lower electronic states, 2 runs (84 to 89 atoms): 85 to 161 s each on 16 vCPUs (AMD EPYC).", "optB88-vdW single point on a slab in our DFT code, with a search for lower electronic states, 2 runs (84 to 89 atoms): 35 to 40 s each on 16 vCPUs (AMD EPYC).", "RPBE single point on a slab in our DFT code, with a search for lower electronic states, 2 runs (84 to 89 atoms): 26 to 29 s each on 16 vCPUs (AMD EPYC).", "searches for saddles and their ends with a learned potential, and not DFT (89 atoms): 22 s on one shared H100.", "rev-vdW-DF2 force constants of an adsorbate by finite differences in our DFT code (89 atoms): 336 s on 16 vCPUs (AMD EPYC)."]}